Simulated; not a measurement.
{"title": "CBr₄(g) → CBr₃* + Br*, at two bonded surface atoms (bare Ga and bare N) on GaN(11-20)", "sort": "dissociative adsorption", "process": "epitaxy on GaN from the vapour, or its doping, pretreatment or contamination", "equation": "CBr₄(g) → CBr₃* + Br*", "surface": "GaN(11-20): the unreconstructed a-plane. It is clean. The site is two bonded surface atoms (Ga and N), which are bare. In the equation, * marks a group on the surface.", "molecules": ["carbon tetrabromide"], "series": [{"series": "dissociative adsorption, as the reaction changes (crystal: GaN; face: (11-20); cover of the other sites: none; at two bonded surface atoms (bare Ga and bare N))", "what_changes": "the reaction", "here": "CBr₄(g) → CBr₃* + Br*"}, {"series": "dissociative adsorption, as the face changes (reaction: CBr₄(g) → CBr₃* + Br*; crystal: GaN; cover of the other sites: none)", "what_changes": "the face", "here": "(11-20), at two bonded surface atoms (bare Ga and bare N)"}, {"series": "dissociative adsorption, as the crystal changes (reaction: CBr₄(g) → CBr₃* + Br*; face: (11-20); cover of the other sites: none; site: two bonded surface atoms)", "what_changes": "the crystal", "here": "GaN, at two bonded surface atoms (bare Ga and bare N)"}], "method": {"slab": "The slab has 5 atomic layers, and was built at the bulk's r²SCAN+rVV10 lattice constants. Its lowest layer is held, as is the underside's ending of H. The top's reconstruction and cover were chosen, and weren't tested against others. For this record DFT relaxed all but the 32 held atoms of the slab's 96 (Ga₄₀N₄₀H₁₆), in a periodic cell of 11.01 by 10.35 Å at 90° (1.14 nm²) that is 25 Å high. Any DFT that went into making the slab beforehand, as for its lattice constants, was done in our DFT code, another plane-wave PAW code.", "dft": "Plane-wave PAW DFT in VASP 6.6.1, with a cutoff of 500 eV, a 2×2 mesh of k-points shifted from Γ by 0.5 and 0.5 of a step, Gaussian smearing of 0.02 eV and a dipole correction. Each gas is one molecule in a box, at the same cutoff. The PAW datasets are VASP's Br_GW, C_GW_new, Ga_d, H_GW and N_GW_new, whose projectors are applied in real space on slabs. Structures were converged on r²SCAN+rVV10's own forces, to 0.03 eV/Å unless a doubt says otherwise, by our optimiser, in which a learned potential only chooses the next point. Each energy is then a single point from a fresh start, with its total moment held at a whole number. Where a closed shell on a slab had orbitals that polarise easily, or a narrow gap, a start with opposed moments was tried too, and a triplet if that won, if the gap was narrow or, in r²SCAN+rVV10, if one atom had filled and empty levels close together. A molecule with a small gap was tried at other total moments. Other methods began from r²SCAN+rVV10's moments, and on a slab kept an open shell's total. The lowest state is given, and that search can miss a lower one. The values in HSE06-D3(BJ), rev-vdW-DF2 and RPBE are such single points on r²SCAN+rVV10's structures, and not those methods' own minima or saddles. RPBE has no dispersion term, so can put a state that dispersion binds, as it does a large adsorbed molecule, far too high. Short launches in RPBE start each run, seed its spins, and print the charges of r²SCAN+rVV10's orbitals, which they then hold still. Their energies and forces, of which VASP can warn, aren't used.", "search": "Paths were searched with the potential PET-MAD (PET-MAD-S 1.6, learned from r²SCAN without spin), with D3(BJ) added. From 2 choices of reacting atoms it relaxed 94 poses with the bonds half made, tried to climb from 2 of them to saddles, and drove the bonds from 26 other starts, and found 7 paths, repeats included. The choices were of these sorts: CBr₃ goes to the Ga atom and Br to the N atom; CBr₃ goes to the N atom and Br to the Ga atom. 3 of the lowest paths were then tried in DFT. The record gives one that runs downhill from the gas if there is one, and otherwise the lowest, preferring those without side reactions. Each saddle has a negative curvature in DFT, and was followed down on both sides. A lower path, or another reaction altogether, may exist. Any barrier between the gas and the path's start wasn't searched for in DFT.", "zero_point_terms": "They are harmonic, from the vibrations of 11 atoms at and around the reacting bonds, with all the others held. Each is for r²SCAN+rVV10's own states, and needn't suit a method whose value is between others. DFT's are from central differences of 0.03 Å, which soften the turning of an X–H, so that a free H₂'s or HF's reads up to about 200i cm⁻¹. "}, "known_errors": ["This sort of step missed our check against measurements. Against 3 measured activation energies of hydrides' and HCl's sticking on Si(001) and Ge(001), with zero-point terms added and the lowest of our mechanisms for each, r²SCAN+rVV10 was off by 0.33 eV on average (98% of their mean size), and too low in each. On the same structures the error was 0.26 eV (77%) in HSE06-D3(BJ), 0.21 eV (62%) in rev-vdW-DF2, 0.19 eV (57%) in RPBE. An apparent activation energy of sticking is only a rough measure of the saddle's energy from the gas. These checks, and any counts of repeated searches, are from calculations in our DFT code, another code. On our DFT code's structures for 81 cases, VASP's barriers and energies differed from that code's by a mean 0.016 eV in r²SCAN+rVV10 (1.4% of their mean size), by 0.009 eV or less in HSE06-D3(BJ) and RPBE (under 1%), and by 0.031 eV in rev-vdW-DF2 (3%). In the 38 quickest of 64 cases that were repeated whole, r²SCAN+rVV10's values differed by a median 0.013 eV (1%). But three of those searches ended with another path or site, and had values up to fourfold, or 1.5 eV, apart.", "In 94 random steps of this kind, a second search with two to four times the tries found a path more than 0.1 eV lower, or one with no barrier, in 6, where barriers averaged 1.0 eV. Six slower ones hadn't ended, and neither search can find a mechanism that wasn't among its routes.", "In our DFT code, a finer k-mesh moved barriers and reaction energies by under 0.01 eV on average (under 1%), and by 0.17 eV at most.", "Energies are electronic ones, extrapolated to no smearing, with no zero-point, thermal or entropy terms and no spin–orbit coupling. They hold for this slab and coverage, and the slab's size wasn't varied for this case."], "doubts": ["Some of these results are doubtful; see the notes after them."], "reacting_bonds": {"site_and_mechanism": "CBr₃ goes to the N atom and Br to the Ga atom", "bonds_to_form": ["C97–N7", "Br98–Ga10"], "bonds_to_break": ["C97–Br98"]}, "outcome": "One saddle was found on the path.", "values": [{"quantity": "barrier", "definition": "The energy of the saddle less that of the path's start.", "eV": null}, {"quantity": "saddle's energy from the gas", "definition": "The energy of the saddle less that of the reactants apart. It's negative where the saddle lies below the gas's level.", "eV": null}, {"quantity": "reverse barrier, with further reactions", "definition": "The energy of the saddle less that of the path's end. It isn't that of the equation as written, since other bonds have changed too (in the path's end, Ga9–Br100 formed, and C97–Br100 parted).", "eV": null}, {"quantity": "largest rise", "definition": "Each method's own largest rise from one state to a later one, between the reactants and the products, among the states that it calculated. In r²SCAN+rVV10 it's from the path's start to the saddle.", "eV": null}, {"quantity": "adsorption energy", "definition": "The energy of the path's start less that of the reactants apart. It's negative where the gas binds, before it reacts. Only places near the reacting sites were searched.", "eV": {"r²SCAN+rVV10": -0.96, "HSE06-D3(BJ)": -1.06, "rev-vdW-DF2": -0.86, "RPBE": 0.26}, "agreement": "The slab's 3 methods with dispersion agree on the sign, and span 0.20 eV, or 21% of r²SCAN+rVV10's value. RPBE, without dispersion, has the opposite sign to r²SCAN+rVV10.", "zero_point_term_to_add_eV": {"r²SCAN+rVV10": 0.01}}, {"quantity": "reaction energy, with further reactions", "definition": "The energy of the path's end less that of the reactants apart. It's negative where the step releases energy. The product is the minimum in which this path ends, and may not be the lowest. It isn't that of the equation as written, since other bonds have changed too (in the path's end, Ga9–Br100 formed, and C97–Br100 parted).", "eV": {"r²SCAN+rVV10": -3.62, "HSE06-D3(BJ)": -3.79, "rev-vdW-DF2": -3.15, "RPBE": -1.73}, "agreement": "The slab's 3 methods with dispersion agree on the sign, and span 0.64 eV, or 18% of r²SCAN+rVV10's value. RPBE, without dispersion, has the same sign as r²SCAN+rVV10.", "zero_point_term_to_add_eV": {"r²SCAN+rVV10": 0.04}}, {"quantity": "reaction energy to the lowest product found", "definition": "The same equation's energy, to the lowest product of a separate search over sites and conformers, which a learned potential proposed and DFT relaxed. No path to that product was calculated. Its route or site, before it relaxed: CBr₃ goes to the Ga atom and Br to the N atom. In it N7 is bonded to Ga5, Br98, Ga25 and Ga10; Ga10 is bonded to N12, N24, N7 and C97; C97 is bonded to Br101, Br99, Br100 and Ga10; Br98 is bonded to N7. It's also held by Ga14–Br100.", "eV": {"r²SCAN+rVV10": -1.23, "rev-vdW-DF2": -1.02, "RPBE": 0.49}}], "notes": ["No rate is given, since the barrier or the vibrations that were calculated don't support one.", "HSE06-D3(BJ)'s exact exchange is on VASP's coarser grid (PRECFOCK = Fast). "], "states": {"about": "All of these are r²SCAN+rVV10's, unless a key names another method. An atom's number is its place in the cell, and a bonded neighbour is any atom within about 1.3 times the sum of the covalent radii, which at a saddle can be a mere contact. Energies count from the surface before the step, with any arriving gas far away. An imaginary wavenumber is from DFT's curvature along a direction that the optimiser's model gave, so its size is roughly a lower limit. Stiff vibrations are the harmonic ones above 1300 cm⁻¹, of the atoms around the reacting bonds alone. A slab's gap and edges are those of the whole thin slab at its k-points, surface states and underside included, so they aren't the material's own. Those points omit Γ, so they can overstate even the slab's gap, and serve only to compare states. Where a molecule has no bound empty level, its LUMO is a state of its box. The dipole is the whole cell's, and is positive where its positive end is on top. Bader's charges are from VASP's smooth valence density, in basins that critic2 found, and in tests lay up to 0.23 e from those of our DFT code (about 6% of Si's, and 10% of H's). ", "in_order": [{"state": "the surface before the step", "is": "a minimum", "bonded_neighbours_Å": {"N7": "Ga5 1.84, Ga10 1.86, Ga25 1.92", "Ga10": "N12 1.84, N7 1.86, N24 1.92"}, "bader_charges_e": {"N7": -1.52, "Ga10": 1.51}, "gap_eV": {"r²SCAN+rVV10": 3.08, "HSE06-D3(BJ)": 3.94}, "band_edges_from_the_vacuum_eV": {"r²SCAN+rVV10": {"highest_filled": -6.2, "lowest_empty": -3.12}, "HSE06-D3(BJ)": {"highest_filled": -6.65, "lowest_empty": -2.7}}, "dipole_e_Å": 0.04}, {"state": "the arriving gas", "is": "a molecule of CBr₄", "lengths_Å": {"C97–Br98": 1.94}, "bonded_neighbours_Å": {"C97": "Br99 1.94, Br98 1.94, Br100 1.94, Br101 1.94", "Br98": "C97 1.94"}, "bader_charges_e": {"C97": 0.02, "Br98": -0.01}, "homo_lumo_gap_eV": {"r²SCAN+rVV10": 3.76, "HSE06-D3(BJ)": 4.82}}, {"state": "the path's start", "is": "a minimum", "energy_eV": -0.96, "lengths_Å": {"C97–N7": 3.47, "Br98–Ga10": 4.01, "C97–Br98": 1.94}, "bonded_neighbours_Å": {"N7": "Ga5 1.83, Ga10 1.85, Ga25 1.91", "Ga10": "N12 1.83, N7 1.85, N24 1.92", "C97": "Br100 1.93, Br98 1.94, Br101 1.96, Br99 2.02", "Br98": "C97 1.94"}, "bader_charges_e": {"N7": -1.52, "Ga10": 1.51, "C97": 0.0, "Br98": 0.0, "sum over the atoms from the gas": -0.04}, "gap_eV": {"r²SCAN+rVV10": 2.18, "HSE06-D3(BJ)": 3.1}, "dipole_e_Å": 0.21, "other_bonds_since_the_reactants": "Ga9–Br99 formed"}, {"state": "the saddle", "is": "a saddle", "lengths_Å": {"C97–N7": 2.08, "Br98–Ga10": 2.74, "C97–Br98": 1.96}, "angles_deg": {"Br98–C97–N7": 89, "C97–Br98–Ga10": 82}, "imaginary_wavenumber_per_cm": 408, "bonded_neighbours_Å": {"N7": "Ga10 1.89, Ga5 1.90, Ga25 1.94", "Ga10": "N12 1.84, N7 1.89, N24 1.92, Br98 2.74", "C97": "Br101 1.95, Br98 1.96, Br99 2.04", "Br98": "C97 1.96, Ga10 2.74"}, "bader_charges_e": {"Ga10": 1.53, "C97": 0.08, "Br98": 0.02, "sum over the atoms from the gas": -0.26}, "gap_eV": {"r²SCAN+rVV10": 1.48, "HSE06-D3(BJ)": 2.41}, "dipole_e_Å": -0.45, "other_bonds_since_the_reactants": "Ga5–Br99 and Ga13–Br101 formed, and C97–Br100 parted"}, {"state": "the path's end", "is": "a minimum", "energy_eV": -3.62, "lengths_Å": {"C97–N7": 1.25, "Br98–Ga10": 2.28, "C97–Br98": 3.43}, "stiff_vibrations_per_cm": [1594], "bonded_neighbours_Å": {"N7": "C97 1.25, Ga5 1.99, Ga25 2.09", "Ga10": "N12 1.83, N24 1.92, Br98 2.28", "C97": "N7 1.25, Br99 1.90, Br101 1.91", "Br98": "Ga10 2.28"}, "bader_charges_e": {"N7": -1.5, "Ga10": 1.49, "C97": 0.85, "Br98": -0.49, "sum over the atoms from the gas": -0.13}, "gap_eV": {"r²SCAN+rVV10": 1.94, "HSE06-D3(BJ)": 2.84}, "dipole_e_Å": -0.09, "other_bonds_since_the_reactants": "Ga5–Br99, Ga9–Br100 and Ga13–Br101 formed, and N7–Ga10 and C97–Br100 parted"}]}, "structures": {"about": "Positions in Å of the reacting groups and the atoms that hold them, with the vacuum along +z. The slab is periodic in its plane, so two bonded atoms may be printed a cell apart. The minima and saddles are r²SCAN+rVV10's.", "the path's start": "Ga5 4.78 2.74 13.47; N7 4.61 4.55 13.62; Ga9 0.78 5.29 13.54; Ga10 6.27 5.33 13.45; N12 6.45 7.14 13.68; Ga13 4.75 7.88 13.50; N24 7.35 4.55 12.07; Ga25 3.66 5.20 12.10; C97 3.13 4.88 16.75; Br98 4.88 4.08 17.00; Br99 2.07 3.69 15.51; Br100 2.20 4.95 18.45; Br101 3.28 6.71 16.08", "the saddle": "Ga5 4.71 2.69 13.49; N7 4.63 4.58 13.63; Ga9 0.74 5.33 13.48; Ga10 6.36 5.34 13.54; N12 6.46 7.17 13.66; Ga13 4.72 7.85 13.55; N24 7.34 4.55 12.10; Ga25 3.65 5.22 12.09; C97 4.13 4.72 15.65; Br98 6.02 4.46 16.11; Br99 2.77 3.26 15.24; Br100 3.50 4.60 17.99; Br101 3.50 6.57 15.56", "the path's end": "Ga5 4.74 2.51 13.50; N7 4.36 4.44 13.78; Ga9 0.75 5.28 13.79; Ga10 6.95 5.42 13.79; N12 6.49 7.18 13.62; Ga13 4.77 7.85 13.52; N24 7.32 4.56 12.11; Ga25 3.57 5.25 12.03; C97 4.17 4.67 15.00; Br98 7.49 4.63 15.86; Br99 4.21 3.27 16.28; Br100 1.05 4.54 16.03; Br101 3.90 6.41 15.74"}, "notes_on_the_results": {"doubts": ["By the path's end, Ga9–Br100 formed, and C97–Br100 parted too. The equation doesn't show that, and the energies include it.", "Another proposed path, which might be lower, came to nothing in DFT. The path has a hump, at which no saddle was found."]}, "run_times": ["relaxations with the learned potential PET-MAD and D3(BJ) (96 atoms): 31 s on 8 vCPUs (Intel Xeon).", "search for the step's paths with the learned potential PET-MAD and D3(BJ) (101 atoms): 3,832 s on 16 vCPUs (Intel Xeon).", "r²SCAN+rVV10 relaxation in VASP, with the learned potential PET-MAD choosing the steps, 4 runs (96 to 101 atoms): 568 to 1,340 s each on 32 vCPUs (AMD EPYC, Intel Xeon).", "r²SCAN+rVV10 single point in VASP, after a rough start in RPBE, 7 runs (96 to 101 atoms): 400 to 3,298 s each on 32 vCPUs (AMD EPYC, Intel Xeon).", "r²SCAN+rVV10 relaxation of a molecule in VASP, with the learned potential PET-MAD choosing the steps (5 atoms): 220 s on 8 vCPUs (Intel Xeon).", "r²SCAN+rVV10 single point of a molecule in VASP, after a rough start in RPBE (5 atoms): 391 s on 8 vCPUs (AMD EPYC).", "r²SCAN+rVV10 search for saddles and their ends in VASP, with the learned potential PET-MAD choosing the steps (101 atoms): 84,546 s on 32 vCPUs (AMD EPYC).", "rev-vdW-DF2 single point of a molecule in VASP, after a rough start in RPBE (5 atoms): 588 s on 8 vCPUs (AMD EPYC).", "RPBE single point of a molecule in VASP, after a rough start in RPBE (5 atoms): 205 s on 8 vCPUs (AMD EPYC).", "HSE06-D3(BJ) single point of a molecule in VASP, after a rough start in RPBE (5 atoms): 40 s on 8 vCPUs (AMD EPYC).", "rev-vdW-DF2 single point in VASP, after a rough start in RPBE, 5 runs (96 to 101 atoms): 380 to 994 s each on 32 vCPUs (AMD EPYC).", "RPBE single point in VASP, after a rough start in RPBE, 5 runs (96 to 101 atoms): 197 to 735 s each on 32 vCPUs (AMD EPYC).", "HSE06-D3(BJ) single point in VASP, after a rough start in RPBE, 5 runs (96 to 101 atoms): 3,382 to 20,149 s each on 32 vCPUs (AMD EPYC, Intel Xeon).", "r²SCAN+rVV10 force constants by finite differences in VASP, 4 runs (96 to 101 atoms): 7,113 to 18,955 s each on 32 vCPUs (AMD EPYC).", "r²SCAN+rVV10 force constants by finite differences in VASP (5 atoms): 881 s on 8 vCPUs (AMD EPYC).", "search for the lowest product with the learned potential PET-MAD and D3(BJ) (101 atoms): 232 s on 16 vCPUs (AMD EPYC)."]}